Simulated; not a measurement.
{"step": "CH3CH(CH2)OH* → CH2CH(CH2)OH* + H*", "face": "Ir(111)", "about": "Part of a network of reactions for the thermal atomic layer deposition of Ir on itself. The slab was cut from the crystal at rev-vdW-DF2's lattice (a = 3.859 Å), and is 11.1 Å thick, with its lowest 67% of atoms held. In rev-vdW-DF2's tests of this slab with Cl, CO and an adatom, a finer k-mesh than the energies' moved an energy of adsorption by up to 0.02 eV (1.0%), a wider cell (where the site was the same) by 0.05 eV (2.3%), and more held layers by 0.06 eV (2.9%), where the percentages are of those energies' mean size.", "method": "Plane-wave PAW DFT in our DFT code. rev-vdW-DF2 made the structures and vibrations, from starts that learned potentials proposed, and r²SCAN+rVV10, optB88-vdW and RPBE are single points on those structures. optB88-vdW is close kin to rev-vdW-DF2, so their agreement shows little, and RPBE has no dispersion, so it binds large fragments too weakly. A star marks what is adsorbed. Each fragment is alone in its cell on a clean face, where a film that grows is crowded and rough. Energies are electronic, with no zero-point energy unless they say so. The slab is Ir96, with its lowest 64 atoms held, in a cell of 1.03 nm² by 30 Å, with a dipole correction. Its k-mesh is 2×2 shifted for structures and 3×3 shifted for energies, which are extrapolated from a Gaussian smearing of 0.2 eV. Each energy had a search for lower electronic states. rev-vdW-DF2's also tested for a magnet, and the other methods have spin only where it found one. Wavenumbers are with the slab held still, so by the reduced mass the stretch of a bond to one of its atoms is too low, by up to about half where that atom is much the lighter. Reactants and products are each at their lowest found, and apart, from runs that aren't among those timed here. Atoms count as bonded within 1.22 times the sum of their covalent radii plus 0.1 Å, and hollows of different stacking aren't told apart.", "search": "The learned potential PET-MAD began 18 scans and 40 guesses with the bonds half made, and refined the lowest, which it also tried at 24 other places. Another learned potential climbed from 32 copies of the lowest tops. DFT tried 1 of the lowest paths, and a lower one may exist. Moves between sites and conformers are taken to be faster than the step. One calculator jumped between all these structures, which is the likely cause of any warning on its trajectory's energy.", "known_errors": ["Against 15 barriers of small molecules on Ru, Rh, Ir and NiAl, derived from measurements (three are those of functionals that match molecular beams, one of them RPBE), the mean absolute error was 0.41 eV (46% of the mean size) in rev-vdW-DF2, 0.50 (55%) in r²SCAN+rVV10, 0.35 (39%) in optB88-vdW and 0.16 (18%) in RPBE. On average rev-vdW-DF2 put the 7 from the gas 0.56 eV (77%) too low, the 5 splittings on the surface 0.29 eV (31%) too low and the 3 recombinations 0.28 eV (22%) too high. In rev-vdW-DF2, 29 differences between them of over 0.2 eV (0.87 on average) were 58% off, and 86% had the right sign. So rev-vdW-DF2 missed our pass mark (0.2 eV and 25%, with differences under 50% off and 85% right in sign). RPBE met it. Trends between faces are barely tested. No measured case had a halogen, a precursor or a large ligand, or was on Mo or a silicide.", "A random 162 steps were searched again on PET-MAD alone, about three times as hard and from another seed. In rev-vdW-DF2 its top was over 0.1 eV lower (about 14% of a typical barrier) in 24, and that much higher in 11. Only 10 of the lower ones were converged saddles that lead to the products, and those were at most 0.5 eV lower.", "As a test of the program alone, VASP made r²SCAN+rVV10 single points on the same structures for 1099 steps of smaller fragments without spin. Its barriers differed from our DFT code's by a mean 0.004 eV (0.6% of their mean size), and by at most 0.03."], "outcome": "The top is a saddle that was converged on DFT's forces, with a negative curvature along its mode. DFT relaxations from its two sides gave the structures before and after it. Those could stop at 0.05 eV/Å, so either may be a shelf and no true minimum.", "top_above_the_reactants_eV": {"rev-vdW-DF2": 0.57, "r²SCAN+rVV10": 0.48, "optB88-vdW": 0.69, "RPBE": 0.91, "range": "0.43 eV, 65% of their mean size (0.21 eV without RPBE)"}, "reaction_energy_eV": {"rev-vdW-DF2": -0.32, "r²SCAN+rVV10": -0.45, "optB88-vdW": -0.26, "RPBE": 0.03, "range": "0.48 eV, 181% of their mean size (0.19 eV without RPBE)", "signs": "too near zero to tell"}, "rates": {"about": "By transition-state theory, at kT/h over the highest in free energy of the top and the two sides, with no tunnelling, diffusion or count of equivalent paths. Where two fragments meet, a constant is per site, and is to be multiplied by both coverages. The adsorbate's atoms vibrate harmonically on a rigid slab, with imaginary modes and those under 50 cm⁻¹ raised to that, which understates the entropy of what is loosely bound.", "°C": [200, 300, 400], "forward": {"rev-vdW-DF2_zero_point_change_to_the_top_eV": -0.14, "rev-vdW-DF2_prefactor_over_the_top_at_300_°C_per_s": "1.3e+12", "log10_rate_constant_per_s": {"rev-vdW-DF2": [7.5, 8.4, 9.0], "r²SCAN+rVV10": [8.4, 9.1, 9.6], "optB88-vdW": [6.2, 7.3, 8.0], "RPBE": [3.9, 5.4, 6.4], "range": [4.5, 3.7, 3.2], "range_without_RPBE": [2.2, 1.8, 1.6]}}, "backward": {"rev-vdW-DF2_zero_point_change_to_the_top_eV": -0.03, "rev-vdW-DF2_prefactor_over_the_top_at_300_°C_per_s": "8.2e+12", "log10_rate_constant_per_s": {"rev-vdW-DF2": [3.7, 5.3, 6.5], "r²SCAN+rVV10": [3.3, 5.0, 6.2], "optB88-vdW": [3.1, 4.8, 6.1], "RPBE": [3.8, 5.4, 6.6], "range": [0.7, 0.6, 0.5], "range_without_RPBE": [0.6, 0.5, 0.4]}}}, "in_rev-vdW-DF2": {"apart": {"CH3CH(CH2)OH*": "C to 1 Ir; O to 1 Ir", "CH2CH(CH2)OH*": "C to 1 Ir (×2); O to 1 Ir", "H*": "H to 1 Ir"}, "along_the_path": {"before": {"eV_against_the_top_on_the_structures_mesh": -0.47, "parting_C6–H8_Å": 1.11, "bonded": "C to 1 Ir; O to 1 Ir"}, "top": {"eV_against_the_top_on_the_structures_mesh": 0.0, "parting_C6–H8_Å": 1.46, "bonded": "C to 1 Ir (×2); H to 1 Ir; O to 1 Ir"}, "after": {"eV_against_the_top_on_the_structures_mesh": -0.59, "parting_C6–H8_Å": 2.44, "bonded": "C to 1 Ir (×2); H to 3 Ir; O to 1 Ir"}}, "at_the_top": {"bonds_to_the_slab_Å": {"C1–Ir(s)": [2.13], "C6–Ir(s)": [2.29], "H8–Ir(s)": [1.65], "O10–Ir(s)": [2.22]}, "own_bonds_Å": {"C1–C4": 1.51, "C4–C6": 1.51, "C4–O10": 1.48}, "bader_charge_e": -0.04, "bader_charges_e": {"C1": -0.12, "C4": 0.42, "C6": -0.12, "O10": -1.0}, "work_function_eV": {"clean": 5.75, "with_it": 4.55}, "d_band_centre_of_the_bonded_atoms_when_clean_eV": -2.13, "largest_move_of_a_slab_atom_Å": 0.13, "wavenumbers_cm-1": "793i 118 132 137 279 343 368 385 434 495 594 695 716 755 832 904 1002 1041 1093 1149 1162 1202 1265 1336 1382 1405 1935 2863 2922 2930 2971 3021 3528", "structure_Å": "C1 0.00 0.00 2.22; H2 -0.91 0.48 2.61; H3 0.86 0.58 2.60; C4 0.05 -1.42 2.74; H5 0.18 -1.42 3.84; C6 -1.17 -2.25 2.40; H7 -1.02 -3.33 2.55; H8 -2.11 -1.63 1.47; H9 -1.99 -1.96 3.08; O10 1.22 -2.15 2.23; H11 2.03 -1.63 2.43; Ir(s) -0.04 0.13 0.10; Ir(s) -1.42 -2.30 0.13; Ir(s) 1.34 -2.30 0.03"}}, "run_times": ["a search for a fragment's poses with the learned potential PET-MAD (107 atoms): 806 s on 16 vCPUs (AMD EPYC).", "a search for a step's saddles with the learned potential PET-MAD (107 atoms): 1,405 s on 16 vCPUs (AMD EPYC).", "rev-vdW-DF2 search for a saddle and its ends in our DFT code, with the learned potential PET-MAD choosing the steps (107 atoms): 834 s on 16 vCPUs (AMD EPYC).", "rev-vdW-DF2 relaxation of a slab in our DFT code (96 atoms): 58 s on 16 vCPUs (AMD EPYC).", "rev-vdW-DF2 single point on a slab in our DFT code, with a search for lower electronic states, 3 runs (96 to 107 atoms): 37 to 802 s each on 16 vCPUs (AMD EPYC).", "r²SCAN+rVV10 single point on a slab in our DFT code, with a search for lower electronic states, 2 runs (96 to 107 atoms): 276 to 501 s each on 16 vCPUs (AMD EPYC).", "optB88-vdW single point on a slab in our DFT code, with a search for lower electronic states, 2 runs (96 to 107 atoms): 70 to 133 s each on 16 vCPUs (AMD EPYC).", "RPBE single point on a slab in our DFT code, with a search for lower electronic states, 2 runs (96 to 107 atoms): 52 to 133 s each on 16 vCPUs (AMD EPYC).", "searches for saddles and their ends with a learned potential, and not DFT (107 atoms): 6 s on one shared H100.", "rev-vdW-DF2 force constants of an adsorbate by finite differences in our DFT code, 2 runs (107 atoms): 1,060 to 1,410 s each on 16 vCPUs (AMD EPYC)."]}